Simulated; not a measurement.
{"formula": "Hf6MnSn2", "space_group": "P-62m", "property": "orbital make-up of the electronic states", "method": {"name": "r²SCAN, with Löwdin's projections of the states", "program": "our DFT code", "known_error": "In our tests on 61 crystals, our DFT code and VASP agreed within 0.05 eV on a centre and 1 point on a share nine times in ten, but another choice of orbitals often changes a share by 10 to 60% of itself, and typically moves a centre by 0.1 eV, or by 0.3 for an early metal's d and 0.7 for a metal's p."}, "notes": ["Our DFT code projects the states on free atoms' orbitals, made orthogonal by Löwdin's method, and our own script averages over energy, so counts and shares are approximate.", "A shell's centre is the mean energy of the middle 80% of its filled states, over all its element's atoms, and its marks are the means around their 10% and 90% points. Its count includes its share of the bonds, so a formally empty shell has one too.", "Energies are from the Fermi level, and states are counted down to −12 eV, or −17 for Hf 5d, Sn 5s and Sn 5p. A shell may have gaps between its marks, so its centre is a mean and needn't be a level. Weight in a distant band can pull a mark far out, and the centre too.", "Densities of states are of both spins, and are converged to about 5%, except beside narrow peaks and in dips. Those at the Fermi level are averaged over about 0.1 eV, so beside a steep edge they take in its tail.", "The rest of the states lies in shells that aren't named, such as most elements' outer s, or in no orbital, as between the atoms. Most metals' empty p shells aren't projected on, so their neighbours' counts and shares take in part of that weight.", "These states are calculated without spin–orbit coupling, which would split Hf 5d and Sn 5p.", "The remaining notes are on the crystal's structure and ground state.", "r²SCAN can give a metal moments that are too large, or that the real one lacks, and can choose the wrong order."], "structure": {"cell": {"a": 7.721, "c": 3.68}, "sites": [["Hf", "3f", 0.3916, 0, 0], ["Hf", "3g", 0.7576, 0, 0.5], ["Mn", "1a", 0, 0, 0], ["Sn", "2d", "1/3", "2/3", 0.5]], "relaxed_in": "r²SCAN", "starting_structure": "a calculated one from the Open Quantum Materials Database"}, "values": {"filled_shells": {"Hf 5d": {"electrons_per_atom": 3.1, "centre_eV": -1.69, "lower_mark_eV": -4.5, "upper_mark_eV": -0.3}, "Mn 3d": {"electrons_per_atom": 5.7, "centre_eV": -2.35, "lower_mark_eV": -3.3, "upper_mark_eV": -0.8}, "Sn 5s": {"electrons_per_atom": 1.3, "centre_eV": -8.03, "lower_mark_eV": -9.2, "upper_mark_eV": -4.6}, "Sn 5p": {"electrons_per_atom": 3.1, "centre_eV": -2.85, "lower_mark_eV": -5.1, "upper_mark_eV": -1.0}}, "states_at_the_fermi_level_per_eV_per_atom": 0.63, "mean_states_per_eV_per_atom_in_ranges_from_the_fermi_level": {"−1.5 to 0 eV": 1.02, "−0.3 to 0 eV": 0.83, "0 to 0.3 eV": 0.58, "0 to 1.5 eV": 0.67}, "shares_at_the_fermi_level_percent": {"Hf 5d": 77, "Mn 3d": 8, "Sn 5p": 7, "the rest": 7}, "states_at_the_fermi_level_per_eV_per_atom_of_its_element": {"Hf 5d": 0.74, "Mn 3d": 0.47, "Sn 5s": 0.006, "Sn 5p": 0.19}}, "ground_state": {"method": "r²SCAN", "program": "our DFT code", "energy_above_hull_meV_per_atom": 5, "magnetic_order": "ferromagnetic"}, "notes_on_the_results": {"notes": ["Within 1.5 eV of the Fermi level the density of states, per eV and atom and averaged over about 0.1 eV, is highest (1.23) at −1.40 eV. It stays above half of that from −1.63 to +0.03 eV, which reaches beyond those 1.5 eV. Within 1.5 eV of the Fermi level it is lowest (0.56) at +0.15 eV."]}, "run_times": {"this_property": ["Our DFT code, r²SCAN single point with density of states, 2 runs (9 atoms, 1,800-point k-mesh for the density of states, spin-polarised): 1.8 min (360 k-points) and 2.7 min (960 k-points) on 16 vCPUs (AMD EPYC)."]}}